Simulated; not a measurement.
{"material": "amorphous SiO₂/largely crystalline HfO₂ with an oxide layer of 50% P and 50% Yb, at 3.6×10¹⁴ cations/cm²", "family": "thinner and thicker dipole layers between amorphous silica and largely crystalline hafnia", "design": {"dopant": "P", "codopant": "Yb", "share": 50, "cations": 4}, "added_cations_1e14_per_cm2": {"P": 1.81, "Yb": 1.81}, "method": "Learned potentials made this structure. NEP89 quenched the two films, and PET-MAD relaxed them, and then, with every mass set to 25 u, melted the middle of the stack at 5000 K, held it at 3200 K for 4.5 ps, cooled it to 1400 K in 9 ps and then to 100 K, and relaxed it. r²SCAN in VASP at 420 eV (PAW, Γ point, dipole correction) then relaxed it for up to 12 steps, towards 0.12 eV/Å. Atoms tagged 0 stayed where the potentials put them, and those tagged 2 moved as one body. A threshold shift is the vacuum step of a blank, which is the same stack with a layer of HfO₂, less this stack's. The learned potential is poor for open 4f shells, so it melted Lu in place of Yb, and only the DFT relaxation tells the two apart. There Yb is trivalent, with its 4f electrons held in the core, so their levels are left out of the gap. In trials with P alone, at eight cations a cell, no chain of bonds joined the silica to the hafnia in 3 of 16 cells. The shift of such a cell is that of two separate faces with the oxide between them, and not of a bonded gate stack. Our DFT code has no PAW file of Eu, Gd or Yb with 4f in the core, so VASP calculated these cells. The undoped ones are our DFT code's. The blank's layer has as many cations as this one. What HSE06 adds to the blank is taken from a blank with eight. No cell was tested for whether bonds still join the silica to the hafnia.", "check_against_measurements": "At this dose the method failed its check. With La, Al and Y, mean shifts from the blank were 0.165 V off, where predicting no shift gives 0.166, though the three came out in the measured order. From the stack with no layer, which wasn't the check's zero, they were 0.05 V off. The measured values were interpolated or scaled from other doses, and the other elements and quantities are unchecked at this one. No measured shift was compared for P. No measured shift was compared for Yb.", "limits": "There is no silicon channel, gate metal or fixed charge, and the layer was put at the interface by hand. The potentials have no explicit long-range electrostatics. PET-MAD's energies favour large dipoles more than r²SCAN's do, so it probably exaggerates differences between layers. The slab's free faces can set its gap. The melt's height is fixed by an assumed volume for each oxide, which the added thickness mostly repeats.", "note": "This is one small glass. Its step scatters from glass to glass by 0.6 to 1.2 V, depending on the layer, so only the mean of many is a prediction. A state's shares are of its weight inside VASP's PAW spheres, and another division would give other shares.", "zero_of_the_shifts": "The blank only adds HfO₂ to HfO₂, which should shift nothing, yet its vacuum step lies 0.21 ± 0.05 V from that of the stack with no layer, for an unknown cause. So the zero of these shifts is unsure by about that much, and those from the blank were mostly more negative than the measured ones. This layer's mean shift is negative from the blank and positive from the stack with no layer, so the calculation doesn't show which way it moves a threshold.", "threshold_shift_of_all_cells_V": {"mean": -0.205, "standard_error": 0.078, "cells": 126, "mean_from_the_stack_with_no_layer": 0.014}, "r2SCAN": {"vacuum_step_hafnia_less_silica_eV": -2.376, "slab_gap_eV": 3.925, "highest_filled_state_shares": {"O": 0.95, "Si": 0.01, "Hf": 0.01, "P": 0.0, "Yb": 0.03}, "lowest_empty_state_shares": {"O": 0.14, "Si": 0.0, "Hf": 0.86, "P": 0.0, "Yb": 0.0}, "threshold_shift_V": 0.844, "largest_force_left_eV_per_angstrom": 0.341, "dopants": {"P": {"effective_coordination_number": 3.93, "oxygen_bond_angstrom": 1.531, "share_of_its_oxygens_on_Si": 0.0, "share_of_its_oxygens_on_Hf": 0.75}, "Yb": {"effective_coordination_number": 4.55, "oxygen_bond_angstrom": 2.198, "share_of_its_oxygens_on_Si": 0.4, "share_of_its_oxygens_on_Hf": 0.7}}, "Si_O_Si_bridges": 42, "oxygens_on_one_Si": 12, "O_O_bonds": 0}, "structure_from_the_learned_potentials": {"cell_angstrom": [10.5, 10.5, 28.0], "elements": "O O O O O O Si O Si Si Si O O O O O Si Si Si O O O O O O Si Si Si O O O Si O O O O Si O O O O Si O O O O Si Si O O Si Si O O Si O O O O O Si Si Si Si O O O Si O O O Si O O Hf O O Hf Hf Hf O O O Hf O O O O Hf O O O Hf O O Hf O O O O Hf O Hf O O Hf O O O O O O Hf Hf Hf O Hf Hf O O O Hf Hf O Hf O O O Hf O Hf O O O O O O O O Hf Hf O O Hf P O O O P O O O O Yb Yb O", "tags": "010001100100101110101101100111011110100001101111011100001100000110101010222211121121122122122121222111221222211122111111122211121211212121222211111111111111", "positions_angstrom": [[2.609, 7.785, 8.207], [7.201, 4.492, 11.064], [5.663, 5.964, 8.424], [4.306, 8.141, 6.258], [8.296, 1.01, 6.095], [7.669, 7.09, 15.759], [8.024, 0.453, 11.061], [8.242, 5.737, 7.419], [5.286, 4.387, 8.358], [10.243, 5.073, 12.98], [10.488, 8.053, 6.373], [6.395, 3.799, 7.348], [3.097, 2.792, 11.511], [2.153, 3.563, 5.639], [5.069, 3.695, 9.784], [1.204, 9.821, 9.431], [1.807, 5.964, 11.215], [8.825, 5.439, 5.932], [1.291, 8.221, 9.054], [3.838, 4.085, 7.696], [4.632, 1.148, 10.033], [3.322, 5.938, 11.905], [0.274, 1.742, 5.928], [7.899, 2.049, 10.916], [6.86, 10.211, 10.194], [6.728, 1.001, 6.425], [0.624, 3.317, 6.173], [8.384, 8.506, 15.973], [7.894, 6.602, 9.7], [9.526, 0.048, 10.632], [6.477, 1.127, 8.053], [5.692, 0.282, 9.194], [1.073, 5.955, 12.679], [6.274, 9.359, 14.35], [5.607, 2.616, 12.055], [6.797, 8.0, 7.443], [0.434, 3.698, 9.369], [1.538, 8.068, 5.855], [9.853, 0.628, 8.123], [2.889, 5.972, 6.183], [6.051, 10.086, 6.002], [3.718, 5.809, 13.493], [0.608, 2.107, 9.826], [4.785, 4.361, 5.279], [2.056, 0.37, 12.864], [1.46, 4.704, 10.209], [4.512, 2.575, 10.835], [0.115, 0.555, 9.537], [9.567, 6.902, 5.635], [9.463, 4.329, 9.677], [7.538, 10.335, 14.155], [8.478, 5.316, 10.537], [9.976, 4.324, 5.603], [4.895, 9.647, 8.323], [7.15, 6.618, 8.236], [6.222, 2.207, 5.442], [9.676, 8.697, 16.981], [1.405, 7.322, 10.411], [7.487, 4.775, 5.17], [0.604, 3.731, 7.727], [3.409, 4.463, 6.162], [5.507, 8.925, 7.005], [6.265, 3.812, 5.728], [7.137, 3.109, 11.896], [5.196, 6.497, 13.64], [0.049, 7.833, 8.024], [7.489, 1.127, 15.17], [2.859, 7.511, 6.623], [9.248, 5.754, 11.881], [9.984, 9.557, 6.024], [8.824, 9.444, 14.722], [9.77, 0.587, 6.516], [8.801, 3.581, 20.816], [1.808, 8.832, 20.823], [7.052, 10.245, 21.302], [3.552, 1.186, 22.831], [0.236, 2.385, 18.45], [3.547, 1.24, 16.967], [1.93, 3.391, 18.696], [5.303, 2.333, 22.404], [3.608, 9.358, 19.158], [2.693, 3.169, 16.725], [3.557, 8.877, 22.782], [5.465, 8.827, 18.501], [3.16, 6.601, 14.923], [1.805, 6.11, 21.014], [7.054, 6.436, 22.826], [7.004, 4.75, 19.046], [7.053, 4.995, 21.3], [1.804, 3.582, 20.819], [7.795, 3.214, 13.35], [5.306, 3.579, 20.818], [3.553, 10.245, 21.305], [6.882, 2.184, 18.817], [8.803, 8.83, 20.82], [6.792, 0.966, 17.103], [0.055, 6.436, 22.828], [5.302, 0.858, 21.016], [7.054, 1.187, 22.826], [8.331, 3.516, 16.791], [4.964, 8.011, 14.917], [9.363, 6.017, 17.503], [8.802, 2.333, 22.401], [3.555, 3.628, 22.776], [9.681, 5.122, 14.5], [1.806, 7.581, 22.406], [1.804, 0.86, 21.015], [0.053, 1.188, 22.829], [3.555, 6.434, 22.827], [3.531, 9.236, 14.243], [6.894, 10.147, 19.208], [3.541, 4.711, 19.107], [0.054, 10.246, 21.304], [3.554, 4.995, 21.3], [8.648, 9.285, 18.681], [1.371, 5.248, 17.09], [9.037, 3.272, 14.866], [3.354, 4.982, 16.189], [8.785, 0.829, 17.787], [0.019, 9.938, 19.242], [3.411, 4.312, 14.197], [5.304, 7.582, 22.402], [1.804, 2.332, 22.404], [0.053, 8.878, 22.779], [7.056, 6.051, 17.425], [3.504, 2.074, 18.868], [7.218, 7.559, 18.702], [8.803, 0.857, 21.014], [1.71, 9.035, 18.72], [5.302, 8.83, 20.817], [5.268, 3.512, 18.627], [5.168, 7.547, 16.925], [5.304, 6.107, 21.011], [0.164, 3.506, 12.831], [7.051, 8.878, 22.776], [1.188, 9.698, 14.941], [7.054, 3.629, 22.778], [7.325, 9.381, 16.911], [0.051, 3.629, 22.775], [0.053, 4.997, 21.301], [8.804, 7.582, 22.405], [8.804, 6.109, 21.014], [5.025, 10.341, 17.175], [8.794, 2.871, 18.621], [2.384, 10.27, 14.214], [2.936, 1.066, 14.993], [7.823, 0.131, 12.627], [0.238, 4.892, 19.176], [0.278, 5.905, 17.98], [0.002, 2.016, 15.127], [5.239, 4.962, 17.006], [0.912, 7.228, 18.439], [5.286, 2.344, 16.87], [2.021, 2.531, 13.225], [0.032, 0.359, 16.337], [1.914, 0.011, 17.388]]}, "structure_after_r2SCAN": {"cell_angstrom": [10.5, 10.5, 28.0], "elements": "O O O O O O Si O Si Si Si O O O O O Si Si Si O O O O O O Si Si Si O O O Si O O O O Si O O O O Si O O O O Si Si O O Si Si O O Si O O O O O Si Si Si Si O O O Si O O O Si O O Hf O O Hf Hf Hf O O O Hf O O O O Hf O O O Hf O O Hf O O O O Hf O Hf O O Hf O O O O O O Hf Hf Hf O Hf Hf O O O Hf Hf O Hf O O O Hf O Hf O O O O O O O O Hf Hf O O Hf P O O O P O O O O Yb Yb O", "tags": "010001100100101110101101100111011110100001101111011100001100000110101010222211121121122122122121222111221222211122111111122211121211212121222211111111111111", "positions_angstrom": [[2.609, 7.785, 8.207], [7.23, 4.498, 11.133], [5.663, 5.964, 8.424], [4.306, 8.141, 6.258], [8.296, 1.01, 6.095], [7.577, 6.711, 15.464], [8.023, 0.425, 10.947], [8.242, 5.737, 7.419], [5.286, 4.387, 8.358], [10.279, 5.111, 12.93], [10.488, 8.053, 6.373], [6.395, 3.799, 7.348], [3.087, 2.768, 11.443], [2.153, 3.563, 5.639], [5.094, 3.687, 9.782], [1.227, 9.822, 9.406], [1.825, 5.928, 11.114], [8.825, 5.439, 5.932], [1.292, 8.224, 9.042], [3.838, 4.085, 7.696], [4.671, 1.124, 10.051], [3.363, 5.834, 11.701], [0.274, 1.742, 5.928], [7.839, 2.022, 10.823], [6.894, 10.135, 10.091], [6.728, 1.001, 6.425], [0.624, 3.317, 6.173], [8.34, 8.11, 15.61], [7.887, 6.597, 9.703], [9.548, 0.044, 10.608], [6.477, 1.127, 8.053], [5.701, 0.266, 9.176], [1.158, 5.887, 12.614], [6.174, 9.167, 14.106], [5.592, 2.621, 12.052], [6.797, 8.0, 7.443], [0.401, 3.674, 9.344], [1.538, 8.068, 5.855], [9.853, 0.628, 8.123], [2.889, 5.972, 6.183], [6.051, 10.086, 6.002], [3.744, 5.613, 13.272], [0.606, 2.098, 9.821], [4.785, 4.361, 5.279], [2.045, 0.262, 12.503], [1.434, 4.68, 10.142], [4.522, 2.563, 10.811], [0.136, 0.546, 9.518], [9.567, 6.902, 5.635], [9.431, 4.299, 9.676], [7.496, 10.06, 13.933], [8.477, 5.317, 10.531], [9.976, 4.324, 5.603], [4.895, 9.647, 8.323], [7.15, 6.618, 8.236], [6.222, 2.207, 5.442], [9.654, 8.356, 16.588], [1.385, 7.311, 10.389], [7.487, 4.775, 5.17], [0.604, 3.731, 7.727], [3.409, 4.463, 6.162], [5.507, 8.925, 7.005], [6.265, 3.812, 5.728], [7.131, 3.065, 11.862], [5.218, 6.303, 13.463], [0.049, 7.833, 8.024], [7.59, 0.778, 15.018], [2.859, 7.511, 6.623], [9.302, 5.8, 11.835], [9.984, 9.557, 6.024], [8.736, 9.036, 14.343], [9.77, 0.587, 6.516], [8.827, 3.177, 20.431], [1.834, 8.428, 20.438], [7.078, 9.842, 20.917], [3.578, 0.782, 22.446], [0.283, 2.064, 18.103], [3.576, 0.929, 16.605], [1.967, 3.083, 18.283], [5.329, 1.929, 22.019], [3.633, 9.113, 18.841], [2.854, 2.93, 16.37], [3.583, 8.473, 22.397], [5.449, 8.411, 18.136], [3.136, 6.385, 14.678], [1.831, 5.706, 20.629], [7.08, 6.033, 22.441], [7.064, 4.344, 18.765], [7.079, 4.592, 20.915], [1.83, 3.178, 20.434], [7.82, 3.073, 13.313], [5.332, 3.175, 20.432], [3.579, 9.841, 20.92], [6.908, 1.826, 18.477], [8.829, 8.426, 20.435], [6.783, 0.556, 16.854], [0.081, 6.032, 22.443], [5.328, 0.455, 20.631], [7.08, 0.783, 22.441], [8.462, 3.419, 16.58], [4.844, 7.83, 14.662], [9.476, 5.818, 17.23], [8.828, 1.93, 22.016], [3.581, 3.224, 22.391], [9.719, 5.106, 14.448], [1.832, 7.177, 22.021], [1.83, 0.456, 20.63], [0.079, 0.784, 22.444], [3.581, 6.031, 22.442], [3.463, 8.998, 13.813], [6.907, 9.746, 18.832], [3.582, 4.398, 18.704], [0.08, 9.843, 20.919], [3.58, 4.592, 20.915], [8.66, 8.874, 18.305], [1.413, 4.877, 16.724], [9.226, 3.171, 14.622], [3.493, 4.801, 15.962], [8.81, 0.476, 17.48], [0.04, 9.517, 18.868], [3.475, 4.119, 13.978], [5.33, 7.178, 22.017], [1.83, 1.929, 22.019], [0.079, 8.474, 22.394], [7.355, 5.499, 17.092], [3.502, 1.751, 18.487], [7.211, 7.133, 18.274], [8.83, 0.453, 20.629], [1.772, 8.736, 18.329], [5.328, 8.426, 20.432], [5.314, 3.161, 18.249], [4.772, 7.289, 16.633], [5.33, 5.704, 20.626], [0.11, 3.496, 12.812], [7.077, 8.475, 22.391], [1.131, 9.484, 14.489], [7.08, 3.226, 22.393], [7.297, 8.986, 16.578], [0.077, 3.225, 22.39], [0.079, 4.593, 20.916], [8.83, 7.178, 22.02], [8.83, 5.705, 20.629], [5.002, 9.986, 16.843], [8.825, 2.469, 18.319], [2.347, 10.05, 13.796], [2.931, 0.783, 14.66], [7.774, 0.062, 12.479], [0.319, 4.59, 18.816], [0.396, 5.602, 17.632], [0.109, 1.806, 14.879], [5.421, 4.635, 16.697], [1.102, 6.894, 18.038], [5.34, 1.975, 16.542], [1.986, 2.379, 13.113], [0.003, 0.037, 15.941], [1.918, -0.305, 16.989]]}, "run_times": ["melt and quench of 2 cells with the learned potential PET-MAD, 64 runs (156 atoms): 1,892 to 5,159 s each on 4 vCPUs (AMD EPYC, Intel Xeon).", "r²SCAN relaxation in VASP, 128 runs (156 atoms): 728 to 9,802 s each on 16 vCPUs (AMD EPYC, Intel Xeon).", "HSE06 single point in VASP, 4 runs (156 atoms): 1,035 to 1,265 s each on 16 vCPUs (AMD EPYC, Intel Xeon)."]}